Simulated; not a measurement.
{"material": "amorphous Ge₃₉As₂₂Te₃₉", "nominal_atomic_percent": {"As": 22.0, "Ge": 39.0, "Te": 39.0}, "how_its_cells_were_made": "A learned potential (a NEP) cooled 6 melts of about 100 atoms (starting temperature 1200 K) at 0.7 K/ps, under 0.3 GPa, and another, PET-MAD, annealed them. VASP, in r²SCAN+rVV10 without spin, then relaxed each glass's atoms and volume at 0 K. The melts were cooled under a load, which was chosen to bring six trial glasses near their measured densities. So fast a quench leaves more disorder than a real glass has, and the composition may really crystallise or unmix.", "cell": "Number 2 of 6. One cell's values scatter about the glass's.", "atoms_in_the_cell": {"As": 22, "Ge": 39, "Te": 39}, "structure": {"method": "A learned potential's quench, last relaxed in r²SCAN+rVV10 by our DFT code.", "cubic_cell_side_angstrom": 14.27, "positions_angstrom": {"As": [[10.45, 1.49, 11.71], [1.59, 13.33, 2.07], [8.71, 10.01, 10.88], [10.84, 8.76, 10.67], [7.81, 6.14, 10.95], [11.98, 10.41, 12.17], [8.86, 13.96, 8.77], [4.58, 2.52, 11.58], [1.0, 11.12, 8.27], [8.08, 4.63, 12.94], [0.01, 2.03, 11.71], [6.32, 2.4, 0.77], [10.99, 1.43, 14.08], [9.27, 1.84, 5.6], [1.5, 4.01, 11.52], [10.8, 13.02, 7.61], [5.18, 4.9, 6.45], [5.47, 5.54, 10.09], [0.9, 9.24, 9.89], [8.9, 4.01, 9.08], [6.63, 1.17, 11.22], [0.34, 5.67, 12.94]], "Ge": [[0.26, 9.95, 6.22], [5.54, 10.53, 6.67], [4.09, 1.99, 13.99], [11.25, 3.19, 4.64], [4.65, 11.3, 11.68], [3.34, 11.8, 7.29], [1.08, 6.77, 2.66], [11.49, 0.18, 3.46], [9.32, 6.64, 4.28], [12.01, 5.95, 1.63], [9.72, 11.59, 12.71], [5.79, 6.78, 7.95], [6.72, 8.78, 0.16], [7.34, 11.75, 3.51], [3.38, 0.42, 10.95], [14.16, 11.41, 2.4], [1.6, 13.15, 4.53], [2.23, 9.21, 13.58], [2.22, 2.86, 1.23], [5.76, 12.33, 14.26], [9.87, 13.6, 5.34], [2.49, 4.68, 5.18], [13.1, 14.2, 13.82], [2.31, 7.08, 12.32], [12.95, 6.35, 5.16], [8.42, 2.87, 11.26], [9.71, 1.9, 8.0], [6.73, 1.77, 5.45], [6.56, 1.12, 2.94], [5.37, 5.14, 2.3], [2.57, 7.2, 9.79], [12.26, 2.69, 10.48], [10.02, 13.47, 10.92], [10.52, 5.2, 12.86], [7.57, 10.2, 8.47], [9.76, 10.83, 7.37], [1.7, 5.27, 0.71], [12.77, 10.86, 4.56], [7.27, 8.33, 12.02]], "Te": [[10.79, 7.5, 13.98], [3.15, 13.79, 13.46], [11.31, 5.17, 10.28], [7.47, 0.4, 13.65], [12.35, 1.91, 8.02], [6.04, 3.34, 8.44], [2.32, 10.6, 4.59], [4.29, 9.72, 0.89], [0.06, 1.2, 1.78], [4.05, 5.7, 13.83], [12.45, 3.59, 13.95], [8.19, 7.7, 7.77], [10.86, 5.32, 6.35], [5.04, 8.83, 10.77], [9.88, 4.42, 2.6], [8.19, 10.86, 0.83], [7.45, 6.8, 1.64], [0.04, 9.34, 0.7], [0.62, 7.37, 6.56], [3.34, 2.6, 3.59], [11.91, 8.01, 3.45], [5.92, 9.6, 4.27], [14.19, 4.45, 3.8], [3.62, 6.73, 3.74], [3.96, 8.45, 7.29], [0.81, 5.11, 9.26], [8.86, 0.04, 2.26], [1.15, 0.7, 9.68], [12.5, 12.51, 10.7], [11.87, 12.49, 1.46], [4.8, 12.94, 9.46], [3.21, 14.25, 6.23], [9.84, 10.61, 4.75], [1.93, 10.99, 11.63], [13.44, 13.37, 5.52], [7.23, 13.25, 5.85], [11.64, 9.18, 8.2], [5.12, 13.22, 2.56], [7.03, 4.69, 4.64]]}}, "density": {"method": "The volume that VASP's r²SCAN+rVV10 gave after the learned potential's quench.", "known_error": "It was about 4% under the measured density in 32 chalcogenide glasses and films.", "g_per_cm3": 5.4}, "thermal_conductivity": {"method": "Calculated by the harmonic theory of Allen and Feldman, in r²SCAN+rVV10 without spin, by our plane-wave PAW DFT code. That relaxed the cell's atoms again at its volume, to 0.003 eV/Å, and found its force constants by perturbation theory, at 300 eV and Γ. They were interpolated to 4×4×4 wavevectors. The long-ranged forces of the Born charges are left out in this cell, where the filled and empty levels at that k-point, which may be a defect's, lie within 0.5 eV, and the levels there are smeared by 0.05 eV. A mode's diffusivity sums its couplings to the others by the heat flux, and we gave that sum's delta function a Gaussian's standard deviation of 0.36 meV, which is four spacings of the lower half of the modes. The modes have Bose–Einstein statistics, and the structure is frozen at every temperature. Anharmonicity, the long free paths of sound waves, any electrons' heat and a film's interfaces are left out.", "known_error": "It usually reads low, and it failed its check on changes. For about 35 chalcogenide glasses and films at room temperature, it gave a median of about 0.75 of the measured value, and 0.6 to 1.15 for eight in ten. Most bulk selenides read about 0.7, as did Ge₂Sb₂Te₅, the best-measured film, while one laboratory's films and two Te-rich glasses mostly read high. It followed the changes among bulk Ge–Ga–Se glasses, but among like tellurides it did worse than assuming none. Other temperatures are unchecked, and many such glasses soften or crystallise below 600 K.", "at_300_k_w_per_m_k": 0.17, "along_x_y_and_z_at_300_k_w_per_m_k": [0.161, 0.169, 0.18], "by_temperature_w_per_m_k": {"100 K": 0.156, "150 K": 0.164, "200 K": 0.167, "250 K": 0.169, "300 K": 0.17, "400 K": 0.171, "500 K": 0.171, "600 K": 0.172}}, "run_times": ["r²SCAN+rVV10 relaxation, perturbation theory and Allen–Feldman sums in our DFT code (100 atoms): 935 s on 16 vCPUs (AMD EPYC)."]}